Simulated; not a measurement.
{"formula": "HfCoNiGa", "space_group": "F-43m", "property": "orbital make-up of the electronic states", "method": {"name": "r²SCAN, with Löwdin's projections of the states", "program": "our DFT code", "known_error": "In our tests on 61 crystals, our DFT code and VASP agreed within 0.05 eV on a centre and 1 point on a share nine times in ten, but another choice of orbitals often changes a share by 10 to 60% of itself, and typically moves a centre by 0.1 eV, or by 0.3 for an early metal's d and 0.7 for a metal's p."}, "notes": ["Our DFT code projects the states on free atoms' orbitals, made orthogonal by Löwdin's method, and our own script averages over energy, so counts and shares are approximate.", "A shell's centre is the mean energy of the middle 80% of its filled states, over all its element's atoms, and its marks are the means around their 10% and 90% points. Its count includes its share of the bonds, so a formally empty shell has one too.", "Energies are from the Fermi level, and states are counted down to −12 eV, or −17 for Hf 5d, Ga 4s and Ga 4p. A shell may have gaps between its marks, so its centre is a mean and needn't be a level. Weight in a distant band can pull a mark far out, and the centre too.", "Densities of states are of both spins, and are converged to about 5%, except beside narrow peaks and in dips. Those at the Fermi level are averaged over about 0.1 eV, so beside a steep edge they take in its tail.", "The rest of the states lies in shells that aren't named, such as most elements' outer s, or in no orbital, as between the atoms. Most metals' empty p shells aren't projected on, so their neighbours' counts and shares take in part of that weight.", "These states are calculated without spin–orbit coupling, which would split Hf 5d.", "The remaining notes are on the crystal's structure and ground state.", "r²SCAN puts the magnetic metals Cr, Fe and Co too low in energy beside many of their compounds, so one that has been made can seem unstable, most of all where that element is among its competing phases.", "r²SCAN can give a metal moments that are too large, or that the real one lacks, and can choose the wrong order."], "structure": {"cell": {"a": 6.043}, "sites": [["Hf", "4a", 0, 0, 0], ["Co", "4c", 0.25, 0.25, 0.25], ["Ni", "4d", 0.75, 0.75, 0.75], ["Ga", "4b", 0.5, 0.5, 0.5]], "relaxed_in": "r²SCAN", "starting_structure": "a calculated one from the Open Quantum Materials Database"}, "values": {"filled_shells": {"Hf 5d": {"electrons_per_atom": 3.3, "centre_eV": -3.01, "lower_mark_eV": -6.3, "upper_mark_eV": -0.8}, "Co 3d": {"electrons_per_atom": 7.8, "centre_eV": -2.46, "lower_mark_eV": -4.1, "upper_mark_eV": -1.2}, "Ni 3d": {"electrons_per_atom": 8.8, "centre_eV": -2.68, "lower_mark_eV": -3.9, "upper_mark_eV": -1.5}, "Ga 4s": {"electrons_per_atom": 1.1, "centre_eV": -7.72, "lower_mark_eV": -9.3, "upper_mark_eV": -3.7}, "Ga 4p": {"electrons_per_atom": 2.7, "centre_eV": -3.62, "lower_mark_eV": -6.1, "upper_mark_eV": -1.1}}, "states_at_the_fermi_level_per_eV_per_atom": 0.2, "mean_states_per_eV_per_atom_in_ranges_from_the_fermi_level": {"−1.5 to 0 eV": 0.63, "−0.3 to 0 eV": 0.22, "0 to 0.3 eV": 0.27, "0 to 1.5 eV": 0.46}, "shares_at_the_fermi_level_percent": {"Hf 5d": 39, "Ni 3d": 24, "Ga 4p": 15, "Co 3d": 13, "Ga 4s": 1, "the rest": 8}, "states_at_the_fermi_level_per_eV_per_atom_of_its_element": {"Hf 5d": 0.31, "Co 3d": 0.1, "Ni 3d": 0.2, "Ga 4s": 0.006, "Ga 4p": 0.12}}, "ground_state": {"method": "r²SCAN", "program": "our DFT code", "energy_above_hull_meV_per_atom": 23, "magnetic_order": "ferromagnetic"}, "notes_on_the_results": {"notes": ["Within 1.5 eV of the Fermi level the density of states, per eV and atom and averaged over about 0.1 eV, is highest (1.48) at −1.25 eV. Within 1.5 eV of the Fermi level it is lowest (0.17) at +1.35 eV."]}, "run_times": {"this_property": ["Our DFT code, r²SCAN single point with density of states (4 atoms, 10×10×10 k-mesh, 19×19×19 k-mesh for the density of states, spin-polarised): 59 s on 4 vCPUs (AMD EPYC)."]}}